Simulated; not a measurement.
{"formula": "Ba2FeMoO6", "space_group": "Immm", "property": "band gap and magnetic moments under pressure", "method": {"name": "r²SCAN+U (U = 2.5 eV on Fe and 2.7 eV on Mo), from cells of slightly less and more volume with the shape and atoms relaxed, at 0 K", "program": "dft", "known_error": "In our tests of r²SCAN on nine mostly stiff crystals without moments, the gap's dE/d ln V was on average 1.0 eV from the measured one and its dE/dP 7 meV per GPa, though a soft crystal's error per GPa can be many times that, and those tests say nothing of a magnet's slopes."}, "notes": ["The remaining notes are on the crystal's structure and ground state.", "In our tests on oxides, the gap in r²SCAN with a U missed measured ones by 0.5 eV on average, and was about as often too wide as too narrow.", "r²SCAN+U can choose the wrong magnetic order, or give one to a crystal that really has none.", "With a U, an order of the d orbitals can distort a crystal far more than it really does."], "caution": "Some of these results are doubtful; see the notes after them.", "structure": {"cell": {"a": 5.689, "b": 5.765, "c": 8.213}, "sites": [["Ba", "4i", 0, 0, 0.2482], ["Fe", "2b", 0, 0.5, 0.5], ["Mo", "2d", 0.5, 0, 0.5], ["O", "4j", 0.5, 0, 0.2654], ["O", "8n", 0.2394, 0.2631, 0]], "relaxed_in": "r²SCAN+U (U = 2.5 eV on Fe and 2.7 eV on Mo)", "starting_structure": "a measured one from the Crystallography Open Database"}, "values": {"gap_slope_with_pressure_meV_per_GPa": -37.1, "gap_slope_with_log_volume_eV": 5.07, "least_direct_gap_slope_with_log_volume_eV": 5.07, "log_moment_slope_with_log_volume": -0.13, "hydrostatic_bulk_modulus_GPa": 137}, "measured": ["Measured on Ba2FeMoO6 (tetragonal double perovskite, I4/mmm): bulk modulus 190 GPa (290 K, equation-of-state fit to 4.7 GPa, pressure derivative 4, high-pressure neutron diffraction).", "Measured on Ba2FeMoO6 (tetragonal double perovskite, I4/mmm): bulk modulus 190 GPa (290 K, equation-of-state fit to 4.7 GPa, B' = 4, neutron diffraction under pressure)."], "ground_state": {"method": "r²SCAN+U", "program": "dft", "energy_above_hull_meV_per_atom": 0, "band_gap_eV": 0.8, "magnetic_order": "antiferromagnetic"}, "notes_on_the_results": {"notes": ["With 2% less and more volume (steps of 0.02 in ln V), and the shape and atoms relaxed, in the same magnetic order, the pressure changes by +2.87 and −2.60 GPa, which is a bulk modulus of 137 GPa. Each 1% of volume changes a by 0.30%, b by 0.30% and c by 0.39%.", "The r²SCAN+U gap changes by −101 meV when squeezed and by +102 meV when stretched, so dE/d ln V is 5.07 eV and dE/dP is −37.1 meV per GPa.", "The gap stays direct, so the least direct gap has nearly the same slope.", "The integral of the spin density's size, which is 0.41 μB per atom, changes by +0.28% when squeezed and by −0.24% when stretched, so d ln m/d ln V is −0.13.", "In this method a strain lowers the structure's energy, so it is mechanically unstable, and these results are for it with its symmetry kept.", "The remaining notes are on the crystal's structure and ground state.", "The crystal's structure is within 0.1 Å of space group Fm-3m.", "The crystal's relaxation began in space group Fm-3m with 10 atoms in the primitive cell, and didn't keep that symmetry."]}, "run_times": {"this_property": ["r²SCAN+U relaxation in a fixed cell, 9 runs (20 atoms, 160 k-points, spin-polarised): from 82 s (3 steps) to 10 min (5 steps) on 16 vCPUs, summing to 44 min.", "r²SCAN+U single point with band energies, 3 runs (20 atoms, 160 k-points, spin-polarised): from 41 s (bands at 40 k-points) to 2.8 min (bands at 58 k-points) on 16 vCPUs, summing to 4.3 min.", "Together these used 13 vCPU-hours."]}}